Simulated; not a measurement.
{"material": "amorphous Si₅₂H₂₈N₂₀ at 2.289 g/cm³", "family": "covalent amorphous films", "design": {"base": "Si", "second": "N", "second_percent": 20, "third": "H", "third_percent": 28, "fourth": null, "fourth_percent": 0, "packing": 96}, "nominal_atomic_percent": {"H": 28.0, "N": 20.0, "Si": 52.0}, "method": "One cell of this glass, which learned potentials quenched from the melt and DFT then relaxed. One cell's values scatter about the glass's. Springs hindered gas molecules from forming while it was hot, and where there is Si they also hinder any O from bonding to C or H. The density is an input. So fast a quench leaves far more dangling bonds than a real film has, and the composition may really crystallise or unmix. VASP then calculated the cells in r²SCAN+rVV10 at one k-point, without spin. A cell counts as relaxed if no force is over 0.15 eV/Å. A learned potential proposes how the ions follow a strain or a field, and directions in which it slides are pinned. That can leave one cell's modulus a fifth too high. The moduli are Voigt's averages, an upper bound. Neighbours are counted within 0.4 Å of the sum of their covalent radii but not across four-membered rings, and their means are over the atoms other than hydrogen. The mean bond length averages each kind of bond's median, and leaves out bonds to hydrogen. The formation energy is from the elements' crystals and molecules, whose runs had their own cutoff and k-meshes, with no correction. The electrons' responses are plain r²SCAN's. The spectrum is of independent electrons on a finer mesh, with the empty bands raised by HSE06's shift. The index is at 633 nm, from ε∞ in a finite field, with that spectrum's dispersion. A defect's absorption can pull a cell's index below √ε∞.", "check_against_measurements": {"summary": "Against measurements on deposited films, at their measured densities, this method's mean error, and its root-mean-square error in a change, were: Young's modulus 15% high and 31% (9 cases, and 4 with no value); index 31% high and 76% (10 cases, and 7 with no value); dielectric constant κ 4% low and 23% (13 cases, and 1 with no value). Over amorphous materials of all sorts, they were 1% high and 2% for 50 bond lengths, and 1% high and 13% for 53 coordination numbers. The index did no better than predicting no change. No formation energy or thermal conductivity was compared.", "properties": {"Young's modulus": {"bar": "missed, with an error in a change of 31%, against a bar of 22% and 143% for predicting no change", "least_change_taken_as_resolved": "37%"}, "dielectric constant κ": {"bar": "missed, with an error in a change of 23%, against a bar of 15% and 40% for predicting no change", "least_change_taken_as_resolved": "27%"}, "mean bond length": {"bar": "missed, with an error in a change of 2.7% among films, against a bar of 2% and 22% for predicting no change", "least_change_taken_as_resolved": "4%"}, "mean coordination number": {"bar": "missed, with an error in a change of 13% (15% among films), against a bar of 10% and 69% for predicting no change", "least_change_taken_as_resolved": "17%"}}, "failed": {"refractive index": "an error in a change of 76%, against a bar of 3.5% and 18% for predicting no change"}}, "atoms_in_the_cell": {"H": 35, "N": 25, "Si": 65}, "density_g_per_cm3": 2.289, "youngs_modulus_gpa": 95.549, "mean_coordination": 3.733, "mean_bond_length_angstrom": 2.055, "formation_energy_ev_per_atom": -0.221, "pressure_gpa": 2.84, "static_dielectric_constant": 11.712, "refractive_index": 3.066, "bulk_modulus_gpa": 69.857, "shear_modulus_gpa": 37.557, "electronic_dielectric_constant": 8.702, "hse06_gap_between_levels_at_gamma_ev": 0.892, "failures": [], "structure_from_the_learned_potential": {"cubic_cell_side_angstrom": 11.706, "positions_angstrom": {"H": [[4.15, 0.013, 10.958], [6.292, 9.913, 6.729], [7.41, 6.198, 0.962], [8.322, 7.604, 10.505], [9.638, 9.725, 4.559], [7.57, 8.433, 5.154], [6.089, 7.015, 6.311], [8.705, 7.599, 2.18], [10.768, 1.281, 6.088], [4.976, 9.752, 4.465], [0.885, 1.036, 5.277], [4.272, 10.964, 8.554], [10.409, 10.472, 2.415], [10.901, 0.463, 8.079], [9.712, 10.017, 9.084], [11.091, 11.217, 4.587], [3.338, 7.139, 10.136], [2.027, 5.953, 10.935], [8.59, 10.795, 5.982], [8.971, 0.703, 1.33], [10.223, 9.465, 10.703], [5.571, 5.895, 8.72], [4.807, 9.191, 6.414], [3.692, 6.169, 0.411], [0.343, 6.235, 7.186], [7.855, 8.576, 0.386], [8.079, 9.559, 2.115], [11.293, 8.137, 9.07], [8.827, 11.434, 10.545], [4.673, 1.717, 2.855], [2.615, 10.645, 9.916], [7.25, 9.392, 10.008], [7.38, 9.751, 3.555], [3.353, 11.396, 6.078], [7.278, 7.735, 8.165]], "N": [[9.352, 9.574, 8.235], [9.838, 1.579, 5.818], [6.434, 3.006, 8.906], [7.849, 5.202, 9.801], [2.9, 3.698, 0.447], [6.403, 0.156, 9.774], [7.976, 0.932, 1.381], [3.752, 2.426, 9.806], [7.33, 2.545, 6.207], [3.748, 7.633, 3.674], [7.818, 3.701, 1.416], [9.17, 3.175, 8.143], [8.461, 0.602, 8.103], [5.912, 7.198, 10.907], [5.23, 1.116, 7.167], [4.922, 8.652, 8.928], [5.868, 8.155, 1.89], [7.89, 10.265, 2.835], [5.321, 4.502, 10.928], [3.982, 9.141, 11.671], [3.73, 10.026, 2.313], [5.834, 1.937, 11.682], [8.33, 2.293, 10.612], [6.012, 10.843, 0.821], [6.674, 10.267, 7.615]], "Si": [[4.914, 4.797, 2.785], [9.309, 6.362, 2.771], [9.565, 10.83, 3.571], [11.539, 6.487, 2.945], [8.043, 3.526, 9.383], [9.071, 6.478, 9.923], [6.856, 7.507, 0.621], [9.389, 1.447, 4.126], [4.183, 0.888, 5.758], [5.546, 0.255, 11.273], [11.598, 9.942, 11.058], [0.783, 11.671, 4.252], [4.437, 8.035, 10.464], [6.865, 11.566, 2.121], [0.355, 2.081, 10.474], [7.048, 3.976, 3.028], [1.316, 10.478, 9.214], [0.722, 1.185, 2.235], [5.332, 2.912, 10.293], [4.241, 4.798, 0.564], [11.396, 0.401, 0.266], [2.632, 9.82, 0.936], [5.971, 2.696, 7.259], [5.466, 0.847, 3.769], [5.008, 9.518, 1.29], [2.667, 6.595, 4.548], [2.805, 2.846, 5.494], [0.658, 8.685, 1.138], [6.175, 5.699, 10.056], [3.566, 6.331, 6.649], [11.464, 4.249, 9.88], [8.063, 0.732, 9.796], [5.297, 7.062, 3.17], [8.722, 1.964, 7.035], [1.18, 2.717, 7.264], [1.752, 9.757, 5.116], [10.056, 7.944, 8.263], [1.769, 5.271, 9.622], [0.126, 4.478, 4.126], [4.247, 4.134, 6.802], [0.643, 7.83, 4.585], [1.589, 4.173, 1.524], [2.602, 2.35, 11.121], [1.674, 6.762, 7.87], [5.558, 11.589, 8.299], [6.605, 8.879, 8.808], [8.224, 5.417, 4.54], [1.82, 9.082, 7.433], [2.581, 4.381, 3.697], [10.521, 5.556, 11.468], [3.664, 9.337, 3.876], [4.038, 8.459, 7.457], [0.754, 6.358, 0.825], [10.704, 3.913, 7.744], [7.494, 2.312, 0.454], [6.796, 7.144, 5.011], [2.96, 3.512, 8.632], [7.21, 2.187, 4.481], [10.221, 4.988, 5.732], [10.85, 2.881, 2.761], [10.971, 7.073, 6.287], [0.569, 0.837, 8.496], [8.407, 10.739, 7.418], [2.083, 0.386, 0.553], [9.436, 4.392, 1.473]]}}, "structure_relaxed_by_dft": {"cubic_cell_side_angstrom": 11.706, "positions_angstrom": {"H": [[4.143, 11.696, 10.899], [6.333, 9.908, 6.707], [7.442, 6.167, 0.892], [8.329, 7.631, 10.481], [9.633, 9.657, 4.543], [7.58, 8.473, 5.155], [6.085, 7.08, 6.321], [8.604, 7.523, 2.256], [10.791, 1.287, 6.088], [4.972, 9.77, 4.451], [0.863, 1.014, 5.27], [4.286, 10.934, 8.522], [10.304, 10.477, 2.39], [10.927, 0.442, 8.054], [9.843, 10.043, 8.989], [11.022, 11.182, 4.678], [3.331, 7.159, 10.062], [2.077, 5.997, 10.946], [8.58, 10.822, 5.935], [8.951, 0.721, 1.419], [10.26, 9.547, 10.601], [5.572, 5.859, 8.699], [4.833, 9.157, 6.367], [3.728, 6.203, 0.403], [0.358, 6.091, 7.199], [7.878, 8.565, 0.396], [7.977, 9.503, 2.238], [11.31, 8.132, 9.093], [8.86, 11.411, 10.563], [4.613, 1.76, 2.847], [2.671, 10.691, 9.878], [7.286, 9.397, 9.994], [7.281, 9.805, 3.671], [3.384, 11.383, 6.094], [7.36, 7.752, 8.138]], "N": [[9.43, 9.577, 8.171], [9.861, 1.592, 5.82], [6.447, 3.01, 8.923], [7.867, 5.205, 9.799], [2.898, 3.747, 0.444], [6.417, 0.14, 9.761], [7.945, 0.907, 1.401], [3.741, 2.462, 9.824], [7.34, 2.533, 6.221], [3.749, 7.637, 3.641], [7.788, 3.688, 1.43], [9.187, 3.149, 8.168], [8.494, 0.581, 8.11], [5.927, 7.205, 10.868], [5.229, 1.131, 7.174], [4.965, 8.638, 8.887], [5.866, 8.12, 1.855], [7.809, 10.258, 2.917], [5.355, 4.506, 10.953], [3.986, 9.147, 11.626], [3.728, 10.001, 2.27], [5.826, 1.915, 11.676], [8.331, 2.276, 10.636], [6.0, 10.837, 0.815], [6.709, 10.263, 7.594]], "Si": [[4.924, 4.787, 2.805], [9.251, 6.3, 2.829], [9.51, 10.798, 3.594], [11.47, 6.448, 3.011], [8.062, 3.517, 9.409], [9.085, 6.481, 9.95], [6.876, 7.487, 0.591], [9.389, 1.427, 4.126], [4.177, 0.901, 5.765], [5.535, 0.237, 11.255], [11.619, 10.002, 11.034], [0.701, 11.628, 4.262], [4.443, 8.037, 10.422], [6.821, 11.557, 2.14], [0.379, 2.127, 10.456], [7.041, 3.968, 3.053], [1.351, 10.525, 9.21], [0.686, 1.16, 2.258], [5.332, 2.921, 10.303], [4.258, 4.819, 0.576], [11.37, 0.445, 0.236], [2.611, 9.813, 0.891], [5.983, 2.715, 7.275], [5.432, 0.885, 3.747], [5.005, 9.491, 1.258], [2.691, 6.587, 4.543], [2.808, 2.86, 5.462], [0.612, 8.779, 1.161], [6.186, 5.691, 10.037], [3.576, 6.306, 6.643], [11.466, 4.299, 9.889], [8.089, 0.707, 9.807], [5.301, 7.048, 3.157], [8.739, 1.948, 7.043], [1.203, 2.741, 7.25], [1.747, 9.743, 5.091], [10.077, 7.926, 8.281], [1.783, 5.328, 9.65], [0.088, 4.429, 4.173], [4.253, 4.126, 6.8], [0.661, 7.789, 4.607], [1.541, 4.213, 1.493], [2.59, 2.372, 11.158], [1.665, 6.794, 7.844], [5.571, 11.581, 8.287], [6.648, 8.867, 8.793], [8.16, 5.396, 4.635], [1.868, 9.119, 7.427], [2.503, 4.407, 3.689], [10.526, 5.587, 11.514], [3.67, 9.344, 3.837], [4.075, 8.438, 7.42], [0.717, 6.42, 0.922], [10.705, 3.921, 7.756], [7.478, 2.29, 0.47], [6.793, 7.191, 5.018], [2.951, 3.547, 8.649], [7.218, 2.168, 4.488], [10.192, 4.964, 5.743], [10.846, 2.874, 2.738], [11.018, 7.028, 6.326], [0.584, 0.87, 8.472], [8.444, 10.736, 7.389], [2.083, 0.408, 0.582], [9.425, 4.357, 1.47]]}}, "run_times": ["melt and quenches on learned NEPs in LAMMPS, and an anneal on PET-MAD-S 1.6, 6 runs (125 atoms): 6,301 to 6,660 s each on 4 vCPUs (AMD EPYC).", "r²SCAN+rVV10 relaxation in VASP, 6 runs (125 atoms): 555 to 1,931 s each on 16 vCPUs (AMD EPYC).", "r²SCAN response to a field in VASP, 3 runs (125 atoms): 1,398 to 2,364 s each on 16 vCPUs (AMD EPYC).", "r²SCAN+rVV10 force constants in VASP, 3 runs (125 atoms): 870 to 1,096 s each on 16 vCPUs (AMD EPYC).", "r²SCAN+rVV10 elastic constants in VASP, 6 runs (125 atoms): 868 to 1,870 s each on 16 vCPUs (AMD EPYC, Intel Xeon).", "HSE06 levels in VASP, 4 runs (125 atoms): 96 to 152 s each on 16 vCPUs (AMD EPYC, Intel Xeon).", "r²SCAN optical spectrum in VASP, 4 runs (125 atoms): 371 to 489 s each on 16 vCPUs (AMD EPYC, Intel Xeon).", "r²SCAN response to a field in VASP, with no result: 135 s on 16 vCPUs (AMD EPYC)."]}